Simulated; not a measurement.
{"formula": "MoSeS", "space_group": "P-6m2", "property": "infrared spectrum", "method": {"name": "r²SCAN+rVV10, from the harmonic vibrations at Γ and the Born charges, with the response to a field in r²SCAN", "program": "dft", "known_error": "In our tests of r²SCAN on 200 measured infrared and Raman lines of 41 crystals, half of the frequencies were within 1.6% and nine in ten within 7%, soft ones worst, but no intensity was compared with a measurement."}, "notes": ["By symmetry, the optical modes are 2A1′ + 2E″, seen in Raman spectra alone; 3A2″, seen in infrared spectra alone; and 3E′, seen in both Raman and infrared spectra.", "Only a few kinds of bond are examined in naming a mode's motion, so it may also stretch others.", "The lines are at their harmonic, transverse frequencies. Stability away from Γ wasn't calculated. Intensities are areas, averaged over directions and for a mole of the formula as it's written. A relative one has the largest as 100, and is null where symmetry forbids the line. Brackets give the direction of the field that is absorbed. Only the main shares of the kinetic energy are given."], "caution": "The crystal's structure or ground state is in some doubt; see the notes after the results.", "structure": {"cell": {"a": 3.237, "c": 12.766}, "sites": [["Mo", "1a", 0, 0, 0], ["Mo", "1d", "1/3", "2/3", 0.5], ["Se", "2g", 0, 0, 0.3683], ["S", "2h", "1/3", "2/3", 0.1204]], "relaxed_in": "r²SCAN+rVV10", "starting_structure": "a calculated one from the Alexandria database"}, "values": {"infrared_active_lines": 6, "strongest_line_cm-1": 292, "its_intensity_km_per_mol": 47.2, "total_intensity_km_per_mol": 72.5, "highest_polar_longitudinal_frequency_cm-1": 461, "lines": [{"frequency_cm-1": 28, "symmetry": "E′ (⊥ c)", "relative_intensity": 0, "raman_active": true, "kinetic_energy": "Mo 52%, S 24%, Se 24%"}, {"frequency_cm-1": 49, "symmetry": "A2″ (∥ c)", "relative_intensity": 0, "raman_active": false, "kinetic_energy": "Mo 52%, S 24%, Se 24%"}, {"frequency_cm-1": 171, "symmetry": "E″", "relative_intensity": null, "raman_active": true, "kinetic_energy": "Se 100%"}, {"frequency_cm-1": 247, "symmetry": "A1′", "relative_intensity": null, "raman_active": true, "kinetic_energy": "Se 100%", "motion": "stretches Mo–Se"}, {"frequency_cm-1": 279, "symmetry": "E″", "relative_intensity": null, "raman_active": true, "kinetic_energy": "S 100%", "motion": "stretches Mo–S"}, {"frequency_cm-1": 292, "symmetry": "E′ (⊥ c)", "relative_intensity": 100, "raman_active": true, "kinetic_energy": "Mo 62%, Se 38%", "motion": "stretches Mo–Se"}, {"frequency_cm-1": 360, "symmetry": "A2″ (∥ c)", "relative_intensity": 7, "raman_active": false, "kinetic_energy": "Mo 62%, Se 38%", "motion": "stretches Mo–Se"}, {"frequency_cm-1": 372, "symmetry": "E′ (⊥ c)", "relative_intensity": 34, "raman_active": true, "kinetic_energy": "S 60%, Mo 40%", "motion": "stretches Mo–S"}, {"frequency_cm-1": 409, "symmetry": "A1′", "relative_intensity": null, "raman_active": true, "kinetic_energy": "S 100%", "motion": "stretches Mo–S"}, {"frequency_cm-1": 460, "symmetry": "A2″ (∥ c)", "relative_intensity": 12, "raman_active": false, "kinetic_energy": "S 60%, Mo 40%", "motion": "stretches Mo–S"}]}, "ground_state": {"method": "r²SCAN+rVV10", "program": "dft", "energy_above_hull_meV_per_atom": 13, "magnetic_order": "none"}, "notes_on_the_results": {"notes": ["The Born charges, as means over directions and each element's atoms, are −1.05 for Mo, 0.67 for Se and 0.38 for S. A line's dipole needn't follow from the mean Born charges, since their principal values run from −1.71 to −0.64 for Mo and from 0.30 to 0.85 for Se.", "The remaining notes are on the crystal's structure and ground state.", "At its size, the gap in r²SCAN+rVV10 is typically 20 to 40% too narrow, by our tests, and can be under half the real one."]}, "run_times": {"this_property": ["r²SCAN+rVV10 finite-difference Γ-point phonons with their ground state (6 atoms, 300 k-points): 35 s on 16 vCPUs (AMD EPYC).", "r²SCAN DFPT permittivity and Born charges with their ground state (6 atoms, 300 k-points, further k-points of its own for the field's response): 13 s on 16 vCPUs (AMD EPYC).", "Together these used 13 vCPU-minutes."]}}